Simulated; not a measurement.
{"series": "on hydroxylated wurtzite ZnO(0001), with 5.6 bridging OH per nm²: GaL₃ binds at O–H and loses L as HL", "what_changes": "the ligand L", "about": "These values are gathered from the members' own records, and the series may have further members that aren't given here. A pair of members is compared in the methods that have both. The methods disagree on it if two put it in opposite orders, each by more than any stated margin, and it's otherwise too close to tell if one is within that margin. Signs are counted likewise. A percentage is null where the mean size is within the margin. Agreement between methods doesn't show that they're right.", "quantities": [{"quantity": "the barrier from the lowest earlier minimum on the surface to the saddle, in eV"}, {"quantity": "the largest rise on the whole way from the reactants to the products, any desorption included, in eV"}, {"quantity": "the saddle's energy from the gas, in eV", "methods_and_checks": ["Plane-wave PAW DFT on slabs in the DFT code, with no zero-point terms. A learned potential proposed the structures, r²SCAN+rVV10 converged them, and any other method is a single point on those. This sort of step missed our check against measurements. Against 4 measured apparent activation energies, of silanes with silica's OH and of water with Al–CH₃, with zero-point terms added, r²SCAN+rVV10 was off by 0.27 eV on average (31% of their mean size), and too low in 2. On the same structures the error was 0.26 eV (30%) in HSE06-D3(BJ), 0.28 eV (33%) in rev-vdW-DF2, 0.48 eV (56%) in RPBE. Of 5 differences over 0.3 eV between those cases, r²SCAN+rVV10 had the right sign in 3, and was off by 0.45 eV (55%) on average. One reference was measured in supercritical CO₂, and one is our slope through two measured rates. No barrier of a metal precursor, or on a nitride, was checked. As a rough test of energies, one molecule's ligand exchanges in r²SCAN+rVV10 released this share of a whole cycle's measured heat, which includes the film's condensation: 72% for Al₂O₃. RPBE has no dispersion term, so can put a state that dispersion binds, as it does a large adsorbed molecule, far too high. The methods' agreement is therefore also counted without it."], "members": [{"member": "Cl (monomer)", "note": "Its own record lists a doubt. Its barrier is out of a deeper well, in which a ligand has passed to the surface. Its saddle is very loose, or another motion's.", "r²SCAN+rVV10": -1.95, "HSE06-D3(BJ)": -2.03, "rev-vdW-DF2": -1.59, "RPBE": -0.58, "ωB97M-V": -1.89}, {"member": "Et", "note": "Its own record lists a doubt. Its barrier is out of a deeper well, in which a ligand has passed to the surface. ", "r²SCAN+rVV10": -1.02, "HSE06-D3(BJ)": -1.05, "rev-vdW-DF2": -0.75, "RPBE": 0.54}, {"member": "NMe₂ (monomer)", "note": "Its own record lists a doubt.", "HSE06-D3(BJ)": -1.99, "rev-vdW-DF2": -1.65, "RPBE": 0.03}]}, {"quantity": "the adsorption energy, in eV", "methods_and_checks": ["Plane-wave PAW DFT on slabs in the DFT code, with no zero-point terms. A learned potential proposed the structures, r²SCAN+rVV10 converged them, and any other method is a single point on those. This sort of step missed our check against measurements. Against 4 measured apparent activation energies, of silanes with silica's OH and of water with Al–CH₃, with zero-point terms added, r²SCAN+rVV10 was off by 0.27 eV on average (31% of their mean size), and too low in 2. On the same structures the error was 0.26 eV (30%) in HSE06-D3(BJ), 0.28 eV (33%) in rev-vdW-DF2, 0.48 eV (56%) in RPBE. Of 5 differences over 0.3 eV between those cases, r²SCAN+rVV10 had the right sign in 3, and was off by 0.45 eV (55%) on average. One reference was measured in supercritical CO₂, and one is our slope through two measured rates. No barrier of a metal precursor, or on a nitride, was checked. As a rough test of energies, one molecule's ligand exchanges in r²SCAN+rVV10 released this share of a whole cycle's measured heat, which includes the film's condensation: 72% for Al₂O₃. RPBE has no dispersion term, so can put a state that dispersion binds, as it does a large adsorbed molecule, far too high. The methods' agreement is therefore also counted without it."], "members": [{"member": "Cl (monomer)", "note": "Its own record lists a doubt. In its adsorbed state a bond of the surface's own has already changed. Its barrier is out of a deeper well, in which a ligand has passed to the surface.", "r²SCAN+rVV10": -3.12, "HSE06-D3(BJ)": -3.25, "rev-vdW-DF2": -2.69, "RPBE": -1.64, "ωB97M-V": -3.05}, {"member": "Et", "note": "Its own record lists a doubt. Its barrier is out of a deeper well, in which a ligand has passed to the surface. ", "r²SCAN+rVV10": -1.79, "HSE06-D3(BJ)": -1.85, "rev-vdW-DF2": -1.41, "RPBE": 0.04}, {"member": "NMe₂ (monomer)", "note": "Its own record lists a doubt. In its adsorbed state a bond of the surface's own has already changed.", "r²SCAN+rVV10": -3.71, "HSE06-D3(BJ)": -3.7, "rev-vdW-DF2": -3.1, "RPBE": -0.92}], "agreement": {"margin": 0.03, "all methods but RPBE": {"on_each_member's_sign": {"agree": 3, "disagree": 0}, "on_each_pair's_order": {"agree": 3, "disagree": 0}}, "all methods": {"on_each_member's_sign": {"agree": 2, "disagree": 1}, "on_each_pair's_order": {"agree": 2, "disagree": 1}}, "HSE06-D3(BJ) against r²SCAN+rVV10": {"on_each_member's_sign": {"agree": 3, "disagree": 0}, "on_each_pair's_order": {"agree": 3, "disagree": 0}, "mean_difference": -0.06, "mean_absolute_difference_as_percent_of_the_mean_size": 2.3, "mean_absolute_difference_in_changes_between_members_as_percent_of_their_mean_size": 7.3}, "rev-vdW-DF2 against r²SCAN+rVV10": {"on_each_member's_sign": {"agree": 3, "disagree": 0}, "on_each_pair's_order": {"agree": 3, "disagree": 0}, "mean_difference": 0.473, "mean_absolute_difference_as_percent_of_the_mean_size": 16.5, "mean_absolute_difference_in_changes_between_members_as_percent_of_their_mean_size": 12.0}, "RPBE against r²SCAN+rVV10": {"on_each_member's_sign": {"agree": 2, "disagree": 1}, "on_each_pair's_order": {"agree": 2, "disagree": 1}, "mean_difference": 2.03, "mean_absolute_difference_as_percent_of_the_mean_size": 70.8, "mean_absolute_difference_in_changes_between_members_as_percent_of_their_mean_size": 68.2}}}, {"quantity": "the reaction energy, in eV", "methods_and_checks": ["Plane-wave PAW DFT on slabs in the DFT code, with no zero-point terms. A learned potential proposed the structures, r²SCAN+rVV10 converged them, and any other method is a single point on those. This sort of step missed our check against measurements. Against 4 measured apparent activation energies, of silanes with silica's OH and of water with Al–CH₃, with zero-point terms added, r²SCAN+rVV10 was off by 0.27 eV on average (31% of their mean size), and too low in 2. On the same structures the error was 0.26 eV (30%) in HSE06-D3(BJ), 0.28 eV (33%) in rev-vdW-DF2, 0.48 eV (56%) in RPBE. Of 5 differences over 0.3 eV between those cases, r²SCAN+rVV10 had the right sign in 3, and was off by 0.45 eV (55%) on average. One reference was measured in supercritical CO₂, and one is our slope through two measured rates. No barrier of a metal precursor, or on a nitride, was checked. As a rough test of energies, one molecule's ligand exchanges in r²SCAN+rVV10 released this share of a whole cycle's measured heat, which includes the film's condensation: 72% for Al₂O₃. RPBE has no dispersion term, so can put a state that dispersion binds, as it does a large adsorbed molecule, far too high. The methods' agreement is therefore also counted without it."], "members": [{"member": "Cl (monomer)", "note": "Its own record lists a doubt. Its barrier is out of a deeper well, in which a ligand has passed to the surface.", "r²SCAN+rVV10": -1.43, "HSE06-D3(BJ)": -1.54, "rev-vdW-DF2": -1.18, "RPBE": -0.64, "ωB97M-V": -1.4}, {"member": "Et", "note": "Its own record lists a doubt. In RPBE another of its products lies lower. Its barrier is out of a deeper well, in which a ligand has passed to the surface. ", "r²SCAN+rVV10": -2.44, "HSE06-D3(BJ)": -2.45, "rev-vdW-DF2": -2.16, "RPBE": -1.28}, {"member": "NMe₂ (monomer)", "note": "Its own record lists a doubt.", "r²SCAN+rVV10": -2.31, "HSE06-D3(BJ)": -2.42, "rev-vdW-DF2": -2.04, "RPBE": -1.26}], "agreement": {"margin": 0.03, "all methods but RPBE": {"on_each_member's_sign": {"agree": 3, "disagree": 0}, "on_each_pair's_order": {"agree": 2, "disagree": 0, "too_close_to_tell": 1}}, "all methods": {"on_each_member's_sign": {"agree": 3, "disagree": 0}, "on_each_pair's_order": {"agree": 2, "disagree": 0, "too_close_to_tell": 1}}, "HSE06-D3(BJ) against r²SCAN+rVV10": {"on_each_member's_sign": {"agree": 3, "disagree": 0}, "on_each_pair's_order": {"agree": 2, "disagree": 0, "too_close_to_tell": 1}, "mean_difference": -0.0767, "mean_absolute_difference_as_percent_of_the_mean_size": 3.7, "mean_absolute_difference_in_changes_between_members_as_percent_of_their_mean_size": 9.9}, "rev-vdW-DF2 against r²SCAN+rVV10": {"on_each_member's_sign": {"agree": 3, "disagree": 0}, "on_each_pair's_order": {"agree": 3, "disagree": 0}, "mean_difference": 0.267, "mean_absolute_difference_as_percent_of_the_mean_size": 12.9, "mean_absolute_difference_in_changes_between_members_as_percent_of_their_mean_size": 3.0}, "RPBE against r²SCAN+rVV10": {"on_each_member's_sign": {"agree": 3, "disagree": 0}, "on_each_pair's_order": {"agree": 2, "disagree": 0, "too_close_to_tell": 1}, "mean_difference": 1.0, "mean_absolute_difference_as_percent_of_the_mean_size": 48.5, "mean_absolute_difference_in_changes_between_members_as_percent_of_their_mean_size": 36.6}}}]}